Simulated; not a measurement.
{"formula": "Y6AlS4", "space_group": "Cmcm", "property": "optical response and colour of a metal", "method": {"name": "r²SCAN", "program": "dft", "known_error": "In our tests on 21 metals, its reflectance near 633 nm missed the measured one by 4 percentage points in the median, but by 19 to 28 in copper, TiN and AuAl₂, and in an earlier test by 38 in VN."}, "notes": ["The spectrum is that of independent particles, without local fields or spin–orbit coupling. The free electrons' damping isn't calculated, but taken as 0.1 eV. The transitions between bands are smeared by 0.1 eV, and their lifetimes, which would smooth peaks and dips, are left out.", "A reflectance is a flat surface's at normal incidence, and the colour is that of its mirror reflection in daylight. They and ε are means over polarisations. The film is free-standing and has that mean ε, and the sunlight is AM1.5G. The sphere is far smaller than the wavelength, and a value for a range is a mean over photon energy.", "The lowest plasmon is taken as the first energy at which ε₁ rises through zero with an ε₂ under 2, or under 5 if that zero is sharp. The strongest peak of energy loss can lie far higher. Over 8 eV ε₁ often grazes zero, so the plasmon can be many eV wide, and another zero could have counted. Its energy hasn't been tested against measurement."], "structure": {"cell": {"a": 3.914, "b": 13.043, "c": 20.006}, "sites": [["Y", "4a", 0, 0, 0], ["Y", "4c", 0, 0.1576, 0.25], ["Y", "8f", 0, 0.2716, 0.5861], ["Y", "8f", 0, 0.4555, 0.1613], ["Al", "4c", 0, 0.8332, 0.25], ["S", "8f", 0, 0.0912, 0.1219], ["S", "8f", 0, 0.3617, 0.0391]], "relaxed_in": "r²SCAN", "starting_structure": "a calculated one from the Alexandria database"}, "values": {"unscreened_plasma_energy_of_free_electrons_eV": 2.31, "least_unscreened_plasma_energy_over_polarisations_eV": 1.71, "polarisation_of_plasmon_and_onset": "along a", "lowest_plasmon_eV": 15.11, "interband_onset_eV": null, "reflectance_percent": {"450 nm": 36, "550 nm": 51, "633 nm": 56, "650 nm": 57}, "permittivity_at_633_nm": {"ε1": -5.6, "ε2": 11}, "interband_ε2": {"0.5 eV": 61, "0.75 eV": 39, "1 eV": 29, "1.25 eV": 23, "1.5 eV": 16, "2 eV": 10, "3 eV": 5.2, "5 eV": 4.4}, "plasmonic_quality_−ε1/ε2_at_633_nm": 0.52, "colour_CIELAB": {"L*": 76, "a*": 0, "b*": 16, "C*": 16}, "sunlight_absorbed_by_an_opaque_piece_percent": 45, "daylight_through_a_10_nm_film_percent": 46, "width_of_hyperbolic_range_eV": 0.0, "absorption_of_a_small_sphere_in_water_um2_per_um3": {"400 to 700 nm": 33, "700 to 1350 nm": 7.4}, "mean_interband_ε2_from_800_to_2500_nm": 31}, "ground_state": {"method": "r²SCAN", "program": "dft", "energy_above_hull_meV_per_atom": 0, "magnetic_order": "none"}, "notes_on_the_results": {"notes": ["The free electrons' plasma energy is 2.31 eV (2.7 along a, 2.5 along b and 1.7 along c). The plasmon is given for light polarised along a, where the crystal conducts best. That polarisation's ε₁ first rises through zero at 3.08 eV, but with an ε₂ of 4.3 that is too damped to count as a plasmon. With such a loss a zero counts only if its width is under a fifth of its energy, and this one's width is 2.55 eV. The lowest zero that is sharp, or has little loss, is the plasmon at 15.11 eV.", "For light polarised along a, the ε₂ of the transitions between bands is already over 1 at 0.3 eV, the lowest energy that is looked at, so no onset is given. A clear window, in which it stays under 1 just above the plasmon, is looked for only where the plasmon lies under 5 eV.", "At 633 nm, by axis, ε is −6.3 + 10i along a, −2.7 + 10i along b and −7.7 + 11i along c. Depending on the polarisation, it reflects 59% along a, 49% along b and 62% along c, a contrast of 13 points.", "Between 0.5 and 5 eV, a small sphere of it in water absorbs with its most prominent peak at 3.52 eV, where its cross-section for each volume is 45 μm² per μm³ and ε is 0.29 + 5.1i for the polarisation that absorbs most. The sphere's plasmon needs ε₁ near −3.5 and a small ε₂.", "From 7.41 eV to 8 eV, the highest that is looked at, ε₁ is negative for one polarisation and positive for another, and that is the widest of several such stretches. But to count as hyperbolic it has to be larger in size than ε₂ in both, and no such range is 0.05 eV wide. Within that stretch it comes nearest at 7.93 eV, where ε is −0.28 + 5.0i along a, −0.01 + 5.2i along b and 0.28 + 5.1i along c."]}, "run_times": {"this_property": ["r²SCAN single point with independent-particle optics (22 atoms, 160 k-points, 298 bands, k·p interpolation between the k-points): 2.3 min on 16 vCPUs (AMD EPYC)."]}}